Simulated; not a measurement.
{"formula": "Fe2Mo3O8", "space_group": "P6_3mc", "property": "relaxed structure and ground state", "method": {"name": "vdW-DF3-opt2", "program": "VASP 6.6.1", "in_general": "The crystal is relaxed with density functional theory in VASP, a plane-wave PAW code, using vdW-DF3-opt2, a nonlocal van der Waals functional, with spin. DFT starts from a learned potential's guess (PET-MAD or PET-OMat) where that lies near the starting structure, and from the starting structure too where the guess goes far. A few collinear magnetic orders are tried wherever a moment survives, and the relaxation keeps the starting symmetry unless such an order lowers it. All this is at 0 K, for perfectly ordered crystals, without zero-point energy, spin–orbit coupling or a Hubbard U. VASP gives the energies, forces and stresses, and our own optimiser moves the atoms and the cell, with the stress corrected for the finite cutoff.", "caveats": ["This functional's exchange is a GGA's, which makes a magnetic insulator's gap far too narrow, or closes it. In our test rev-vdW-DF2 gave NiCl₂ 1.0 eV, where HSE06 gave 4.2.", "The ground state's runs didn't search the filling of the open d or f shell, so a state of lower energy, perhaps with a gap, may have been missed."]}, "notes": ["This functional's exchange is a GGA's, which makes a magnetic insulator's gap far too narrow, or closes it. In our test rev-vdW-DF2 gave NiCl₂ 1.0 eV, where HSE06 gave 4.2."], "structure": {"cell": {"a": 5.785, "c": 9.821}, "sites": [["Fe", "2b", "1/3", "2/3", 0], ["Fe", "2b", "1/3", "2/3", 0.4264], ["Mo", "6c", 0.1454, 0.8546, 0.6963], ["O", "2a", 0, 0, 0.0529], ["O", "2b", "1/3", "2/3", 0.8008], ["O", "6c", 0.1693, 0.8307, 0.316], ["O", "6c", 0.4898, 0.5102, 0.5769]], "relaxed_in": "vdW-DF3-opt2", "starting_structure": "a measured one from the Crystallography Open Database", "before_relaxation": {"space_group": "P6_3mc", "cell": {"a": 5.781, "c": 10.06}, "sites": [["Fe", "2b", "1/3", "2/3", 0], ["Fe", "2b", "1/3", "2/3", 0.4384], ["Mo", "6c", 0.146, 0.854, 0.7004], ["O", "2a", 0, 0, 0.0581], ["O", "2b", "1/3", "2/3", 0.8018], ["O", "6c", 0.1665, 0.8335, 0.3152], ["O", "6c", 0.4872, 0.5128, 0.5859]]}}, "values": {"volume_Å3_per_atom": 10.95, "density_g_per_cm3": 6.16, "formation_energy_eV_per_atom": -1.819, "band_gap_eV": 0.0, "magnetic_order": "antiferromagnetic", "net_spin_moment_μB_per_formula_unit": 0.0, "largest_atomic_spin_moment_μB": 3.26}, "measured": ["Measured at an unlisted temperature: a = 5.781 Å and c = 10.060 Å (Kanazawa and Sasaki, Acta Crystallographica C, 1986; COD 9007714). The relaxed volume is 2.2% smaller. In the measured cell, the relaxed fractional coordinates put every atom within 0.08 Å of its measured place."], "notes_on_the_results": {"notes": ["Relaxed Fe₂Mo₃O₈: space group P6_3mc, 26 atoms in the primitive cell, 10.95 Å³ per atom, 6.16 g/cm³", "Neighbours: Fe1 has 4 O (3 at 1.93 and 1 at 1.96 Å) [FeO₄ tetrahedron, angles 106 to 113°]. Fe2 has 6 O (3 at 1.97 and 3 at 2.15 Å) [FeO₆ octahedron, angles 78 to 94°]. Mo has 6 O at 1.98 to 2.14 Å and 2 Mo at 2.52 Å [MoO₆ octahedron, angles 79 to 101°]. O1 has 3 Mo at 2.03 Å. O2 has 1 Fe at 1.96 Å and 3 Mo at 2.14 Å. O3 has 1 Fe at 1.97 Å and 2 Mo at 1.98 Å. O4 has 2 Fe at 1.93 and 2.15 Å and 2 Mo at 2.10 Å. The shortest Fe–Mo distance is 3.25 Å and Fe–Fe 3.42 Å.", "DFT ends in this structure both from the starting structure and from a learned potential's guess.", "Formation energy: −1.819 eV per atom, from ferromagnetic bcc Fe (space group Im-3m), bcc Mo (space group Im-3m) and O₂ molecules.", "Magnetism: antiferromagnetic, with no net moment. Spins are opposed in all of the Fe1–Fe2 pairs at 3.42 Å and in none at 4.19 Å. The spins form alternating (100) layers, 1.7 to 3.3 Å apart. The moments within atomic spheres, whose radii are about 0.4 of each atom's shortest bond and so grow with it, are Fe1 ±3.22, Fe2 ±3.26, Mo ±0.06, O2 ±0.06, O3 ±0.04, O4 ±0.05 μB.", "This is the lowest state found from 17 collinear starts. On the structure relaxed from parallel spins, rougher runs with fewer k-points give the states these energies in meV per Fe, by the share of pairs that are opposed: this order (all of Fe1–Fe2 at 3.41 Å, none at 4.25 Å and all of Fe1–Fe1 at 5.97 Å), −5.2; parallel, 0; half of Fe1–Fe2 at 3.41 Å, half at 4.25 Å and none of Fe1–Fe1 at 5.97 Å, +0.3. With each relaxed and with the full k-points, this state lies 14.3 meV per Fe below parallel spins. The list leaves out further states, from +0.9 up.", "The Fe ions lie on a symmetry axis with their d level partly filled. Uniform strains that split it led to no clearly lower state, but no run started from a Jahn–Teller distortion that alternates from ion to ion. So vdW-DF3-opt2 could have missed a gap that needs such a distortion, or an order of the orbitals or charges.", "Band gap (vdW-DF3-opt2): none, or under 0.05 eV, as the valence and conduction bands touch or nearly do. The density of states at the Fermi level, averaged over about 0.1 eV, is 0.83 per eV per atom."]}, "run_times": {"this_calculation": ["VASP, vdW-DF3-opt2 single point, 29 runs: from 2.4 min (26 atoms, 75 k-points, spin-polarised, light settings) to 34 min (52 atoms, 72 k-points, spin-polarised, light settings) on 32 vCPUs, summing to 4.7 h.", "The learned potential PET-OMat, finite-difference Hessian to precondition DFT's relaxation, 9 runs (26 atoms): 8 to 17 s each on 4 vCPUs, summing to 1.9 min.", "VASP, vdW-DF3-opt2 relaxation, 9 runs (26 atoms, spin-polarised): from 18 min (75 k-points, 6 steps) to 1.9 h (100 k-points, 17 steps) on 32 vCPUs (AMD EPYC), summing to 6.4 h.", "VASP, vdW-DF3-opt2 single point with band energies (26 atoms, 196 k-points, bands at 78 k-points, spin-polarised): 39 min on 32 vCPUs (AMD EPYC).", "Together these used 376 vCPU-hours."]}}